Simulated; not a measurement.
{"material": "amorphous SiO₂/largely crystalline HfO₂ with an oxide layer of 75% Nb and 25% Li", "family": "dipole layers between amorphous silica and largely crystalline hafnia", "design": {"dopant": "Li", "codopant": "Nb", "share": 75}, "added_cations_1e14_per_cm2": {"Li": 1.81, "Nb": 5.44}, "method": "Learned potentials made this structure. NEP89 quenched the two films, and PET-MAD relaxed them, and then, with every mass set to 25 u, melted the middle of the stack at 5000 K, held it at 3200 K for 4.5 ps, cooled it to 1400 K in 9 ps and then to 100 K, and relaxed it. r²SCAN at 500 eV (PAW, Γ point, dipole correction) then relaxed it for up to 12 steps, towards 0.12 eV/Å. Atoms tagged 0 stayed where the potentials put them, and those tagged 2 moved as one body. The undoped stacks' and crystalline oxides' values were calculated beforehand in the DFT code, with the same PAW files. A threshold shift is the vacuum step of a blank, which is the same stack with a layer of HfO₂, less this stack's.", "check_against_measurements": "This method missed its check: for six elements, differences between mean shifts were 0.32 V off, where 0.25 was allowed and predicting no change gives 0.44. That supports a large change's direction, and not its size. The other quantities are unchecked. No measured shift was compared for Li. No measured shift was compared for Nb.", "limits": "There is no silicon channel, gate metal or fixed charge, and the layer was put at the interface by hand. The potentials have no explicit long-range electrostatics. PET-MAD's energies favour large dipoles more than r²SCAN's do, so it probably exaggerates differences between layers. The slab's free faces can set its gap. The melt's height is fixed by an assumed volume for each oxide, which the added thickness mostly repeats.", "note": "This is one small glass. Its step scatters from glass to glass by 0.6 to 1.2 V, depending on the layer, so only the mean of many is a prediction. A state's shares are as the DFT code divides it among the atoms, and another division would give other shares.", "zero_of_the_shifts": "The blank only adds HfO₂ to HfO₂, which should shift nothing, yet its vacuum step lies 0.26 ± 0.05 V from that of the stack with no layer, for an unknown cause. So the zero of these shifts is unsure by about that much, and those from the blank were mostly more negative than the measured ones.", "threshold_shift_of_all_cells_V": {"mean": -0.38, "standard_error": 0.066, "cells": 128, "mean_from_the_stack_with_no_layer": -0.116}, "r2SCAN": {"vacuum_step_hafnia_less_silica_eV": -0.691, "slab_gap_eV": 3.051, "highest_filled_state_shares": {"O": 0.96, "Si": 0.0, "Hf": 0.04, "Nb": 0.0, "Li": 0.0}, "lowest_empty_state_shares": {"O": 0.31, "Si": 0.02, "Hf": 0.02, "Nb": 0.64, "Li": 0.01}, "threshold_shift_V": -0.454, "largest_force_left_eV_per_angstrom": 0.545, "dopants": {"Li": {"effective_coordination_number": 3.62, "oxygen_bond_angstrom": 1.994, "share_of_its_oxygens_on_Si": 0.38, "share_of_its_oxygens_on_Hf": 0.5}, "Nb": {"effective_coordination_number": 4.53, "oxygen_bond_angstrom": 1.907, "share_of_its_oxygens_on_Si": 0.36, "share_of_its_oxygens_on_Hf": 0.48}}, "Si_O_Si_bridges": 41, "oxygens_on_one_Si": 14, "O_O_bonds": 0}, "structure_from_the_learned_potentials": {"cell_angstrom": [10.5, 10.5, 29.0], "elements": "O O O O O O O O O Si O O Si Si O Si Si Si O O O O O O O Si O O O O O Si O O O O O O O O O O Si Si Si O Si O O O Si O O O Si Si O O Si Si Si O Si O Si Si O O Si O Si Si O Hf O O Hf Hf Hf O O Hf Hf O O O O Hf O O O O Hf Hf Hf Hf Hf O O O O Hf Hf O O O Hf O Hf O O O Hf Hf O O Hf O O Hf O Hf O O O Hf Hf O O O O O O Hf O O O O O O O O O O Nb O O O O O O O O O Nb O O Nb O Li Nb O Li Nb O Nb O O", "tags": "011011101101010001010010001001110010000111001101111111010001000001001111211122121221111211221111112221122222122211212222221212211111221222121111111111111111111111111111", "positions_angstrom": [[2.528, 2.356, 7.769], [2.094, 10.109, 9.364], [3.936, 1.676, 9.968], [9.384, 2.866, 5.496], [2.27, 8.707, 13.632], [4.523, 8.304, 12.813], [7.222, 5.883, 11.135], [5.701, 1.542, 8.155], [0.836, 2.304, 10.136], [1.787, 8.51, 9.639], [9.777, 0.232, 5.766], [2.625, 7.982, 10.946], [1.121, 2.605, 8.543], [8.936, 3.981, 13.413], [4.651, 5.591, 5.227], [5.046, 5.304, 8.381], [5.757, 1.38, 6.542], [9.331, 9.038, 9.669], [10.267, 6.33, 7.582], [3.47, 9.804, 20.139], [6.161, 8.542, 7.884], [0.676, 4.146, 8.387], [3.285, 10.367, 11.676], [8.3, 8.687, 6.215], [2.06, 7.514, 8.367], [2.782, 2.344, 6.151], [2.094, 2.706, 12.272], [6.246, 7.569, 5.441], [6.214, 5.723, 7.349], [8.44, 7.689, 9.694], [0.269, 8.469, 10.126], [3.085, 8.862, 12.247], [2.756, 3.814, 5.463], [6.211, 10.37, 6.067], [6.427, 2.062, 10.682], [10.495, 1.789, 7.702], [9.468, 9.701, 8.221], [2.093, 6.323, 6.058], [4.251, 1.66, 5.928], [4.48, 9.567, 9.375], [8.779, 10.138, 10.697], [6.081, 8.214, 10.712], [6.706, 8.83, 6.387], [8.045, 3.649, 6.083], [3.478, 0.128, 10.082], [10.213, 3.73, 12.417], [3.29, 5.213, 6.045], [7.072, 7.621, 13.294], [10.176, 8.601, 15.32], [4.779, 6.697, 9.206], [0.556, 2.459, 11.754], [5.322, 3.978, 9.296], [7.473, 0.674, 12.73], [9.481, 6.885, 12.066], [1.117, 7.121, 7.096], [6.67, 2.063, 12.289], [1.428, 1.684, 5.502], [7.371, 4.934, 5.255], [9.78, 4.975, 8.348], [1.808, 2.004, 16.792], [6.162, 5.963, 5.744], [6.855, 2.518, 6.106], [9.676, 9.382, 6.65], [8.59, 4.231, 7.523], [10.389, 1.69, 6.07], [5.389, 8.234, 9.253], [3.717, 4.89, 7.575], [0.492, 8.458, 6.405], [8.947, 0.062, 12.251], [9.385, 5.259, 9.876], [5.358, 2.354, 9.503], [8.68, 6.44, 10.713], [3.614, 8.88, 23.773], [2.501, 5.587, 18.569], [3.807, 5.008, 20.072], [10.331, 4.07, 20.018], [1.865, 2.48, 23.343], [1.865, 7.728, 23.341], [1.57, 8.685, 19.81], [7.116, 6.439, 23.71], [7.178, 9.94, 20.123], [3.614, 5.064, 22.243], [5.365, 7.728, 23.342], [6.299, 2.925, 18.504], [6.18, 5.837, 17.246], [1.136, 3.328, 16.201], [8.893, 4.963, 17.332], [0.118, 10.315, 22.242], [0.155, 10.388, 20.148], [5.343, 0.304, 18.323], [0.112, 3.63, 23.767], [5.363, 9.195, 21.954], [10.446, 2.061, 19.707], [4.241, 5.196, 15.893], [9.237, 5.788, 19.319], [0.29, 5.056, 16.248], [7.6, 4.973, 15.77], [5.485, 8.028, 18.676], [0.116, 6.441, 23.709], [3.616, 1.19, 23.716], [1.865, 3.944, 21.951], [4.87, 2.029, 15.09], [5.628, 4.655, 19.05], [8.867, 9.199, 21.95], [1.867, 1.217, 21.761], [8.868, 6.47, 21.755], [8.865, 2.478, 23.336], [0.116, 8.882, 23.767], [7.062, 1.236, 17.811], [7.112, 3.628, 23.762], [5.361, 1.216, 21.755], [7.116, 1.189, 23.706], [6.919, 7.874, 17.149], [9.007, 9.297, 19.267], [5.365, 6.467, 21.758], [10.195, 1.149, 12.278], [5.363, 2.478, 23.336], [8.864, 3.947, 21.948], [8.87, 1.219, 21.754], [0.114, 5.064, 22.241], [1.867, 6.466, 21.758], [7.115, 10.312, 22.24], [0.526, 5.72, 18.19], [3.615, 3.631, 23.769], [4.015, 4.493, 17.722], [7.114, 5.064, 22.241], [3.615, 10.313, 22.247], [8.279, 7.482, 18.656], [9.179, 3.707, 15.024], [7.983, 7.023, 15.634], [10.458, 6.25, 14.608], [1.391, 1.972, 18.379], [1.868, 9.192, 21.949], [8.866, 7.731, 23.338], [8.931, 1.441, 18.679], [3.614, 6.439, 23.713], [0.115, 1.189, 23.713], [5.362, 3.945, 21.947], [0.498, 9.217, 17.998], [7.115, 8.88, 23.766], [7.349, 5.161, 19.976], [7.911, 9.708, 17.566], [2.171, 5.454, 12.814], [10.364, 7.698, 19.982], [4.191, 8.78, 14.874], [4.799, 5.309, 12.226], [4.541, 6.866, 14.945], [6.592, 1.373, 15.902], [4.509, 0.099, 14.466], [3.544, 3.792, 14.561], [5.894, 3.949, 15.445], [8.167, 5.421, 13.726], [2.822, 8.853, 16.207], [3.374, 1.867, 16.43], [5.926, 6.905, 12.084], [2.721, 7.465, 18.854], [1.03, 0.741, 16.025], [9.041, 7.407, 13.897], [5.273, 2.308, 13.065], [1.486, 6.916, 13.669], [5.284, 9.547, 19.616], [7.74, 3.172, 12.707], [6.734, 10.306, 14.69], [3.306, 4.154, 12.739], [9.145, 9.284, 13.215], [1.002, 9.396, 16.224], [2.293, 5.767, 16.409], [5.835, 8.938, 15.83]]}, "structure_after_r2SCAN": {"cell_angstrom": [10.5, 10.5, 29.0], "elements": "O O O O O O O O O Si O O Si Si O Si Si Si O O O O O O O Si O O O O O Si O O O O O O O O O O Si Si Si O Si O O O Si O O O Si Si O O Si Si Si O Si O Si Si O O Si O Si Si O Hf O O Hf Hf Hf O O Hf Hf O O O O Hf O O O O Hf Hf Hf Hf Hf O O O O Hf Hf O O O Hf O Hf O O O Hf Hf O O Hf O O Hf O Hf O O O Hf Hf O O O O O O Hf O O O O O O O O O O Nb O O O O O O O O O Nb O O Nb O Li Nb O Li Nb O Nb O O", "tags": "011011101101010001010010001001110010000111001101111111010001000001001111211122121221111211221111112221122222122211212222221212211111221222121111111111111111111111111111", "positions_angstrom": [[2.528, 2.356, 7.769], [2.209, 10.075, 9.415], [4.048, 1.647, 10.077], [9.384, 2.866, 5.496], [2.264, 8.627, 13.698], [4.569, 8.219, 12.8], [7.282, 5.825, 11.155], [5.701, 1.542, 8.155], [0.921, 2.243, 10.102], [1.846, 8.484, 9.671], [9.777, 0.232, 5.766], [2.637, 7.944, 11.001], [1.121, 2.605, 8.543], [9.158, 3.917, 13.307], [4.651, 5.591, 5.227], [5.046, 5.304, 8.381], [5.757, 1.38, 6.542], [9.375, 8.988, 9.644], [10.267, 6.33, 7.582], [3.951, 9.541, 19.859], [6.161, 8.542, 7.884], [0.676, 4.146, 8.387], [3.306, 10.306, 11.771], [8.3, 8.687, 6.215], [2.06, 7.514, 8.367], [2.782, 2.344, 6.151], [2.236, 2.503, 12.22], [6.246, 7.569, 5.441], [6.214, 5.723, 7.349], [8.483, 7.642, 9.647], [0.317, 8.459, 10.099], [3.107, 8.791, 12.325], [2.756, 3.814, 5.463], [6.211, 10.37, 6.067], [6.606, 2.072, 10.576], [10.495, 1.789, 7.702], [9.468, 9.701, 8.221], [2.093, 6.323, 6.058], [4.251, 1.66, 5.928], [4.607, 9.563, 9.506], [8.849, 10.078, 10.683], [6.152, 8.095, 10.764], [6.706, 8.83, 6.387], [8.045, 3.649, 6.083], [3.565, 0.092, 10.188], [10.419, 3.691, 12.3], [3.29, 5.213, 6.045], [7.318, 7.602, 13.248], [10.461, 8.504, 15.237], [4.783, 6.692, 9.202], [0.704, 2.368, 11.715], [5.316, 3.967, 9.292], [7.618, 0.633, 12.643], [9.604, 6.871, 11.977], [1.117, 7.121, 7.096], [6.872, 2.03, 12.174], [1.428, 1.684, 5.502], [7.371, 4.934, 5.255], [9.78, 4.975, 8.348], [2.284, 1.763, 16.71], [6.162, 5.963, 5.744], [6.855, 2.518, 6.106], [9.676, 9.382, 6.65], [8.59, 4.231, 7.523], [10.389, 1.69, 6.07], [5.463, 8.2, 9.309], [3.717, 4.89, 7.575], [0.492, 8.458, 6.405], [9.091, 0.005, 12.214], [9.392, 5.214, 9.871], [5.425, 2.347, 9.508], [8.709, 6.411, 10.697], [4.15, 8.34, 23.53], [2.877, 5.118, 18.554], [4.277, 4.439, 19.851], [11.034, 3.886, 19.832], [2.402, 1.939, 23.1], [2.402, 7.188, 23.097], [2.151, 8.405, 19.391], [7.653, 5.899, 23.466], [7.693, 9.614, 19.946], [4.151, 4.524, 21.999], [5.902, 7.188, 23.098], [6.83, 2.888, 17.964], [6.75, 5.76, 17.264], [1.6, 3.154, 16.287], [9.301, 4.755, 17.186], [0.655, 9.775, 21.999], [0.631, 10.06, 19.856], [5.982, 0.368, 18.186], [0.649, 3.09, 23.523], [5.9, 8.655, 21.71], [10.97, 1.778, 19.584], [4.395, 5.13, 15.515], [9.753, 5.504, 19.133], [0.62, 4.815, 16.03], [7.88, 4.844, 15.725], [5.891, 8.06, 18.416], [0.652, 5.9, 23.466], [4.153, 0.65, 23.472], [2.402, 3.404, 21.708], [5.291, 1.929, 14.998], [6.134, 4.49, 18.786], [9.404, 8.659, 21.706], [2.404, 0.677, 21.518], [9.405, 5.93, 21.512], [9.402, 1.937, 23.092], [0.652, 8.342, 23.524], [7.696, 1.165, 17.5], [7.649, 3.088, 23.519], [5.898, 0.676, 21.512], [7.653, 0.649, 23.463], [7.44, 7.765, 17.092], [9.493, 8.935, 19.218], [5.902, 5.927, 21.514], [10.331, 1.08, 12.237], [5.9, 1.938, 23.093], [9.401, 3.407, 21.705], [9.407, 0.679, 21.51], [0.651, 4.524, 21.998], [2.404, 5.926, 21.514], [7.652, 9.772, 21.997], [0.973, 5.538, 17.899], [4.152, 3.091, 23.525], [4.411, 4.647, 17.415], [7.651, 4.524, 21.997], [4.152, 9.773, 22.003], [8.701, 7.197, 18.606], [9.504, 3.577, 14.886], [8.343, 6.876, 15.548], [10.678, 6.109, 14.431], [1.934, 1.617, 18.301], [2.404, 8.652, 21.706], [9.403, 7.19, 23.094], [9.483, 1.559, 18.443], [4.151, 5.899, 23.469], [0.652, 0.649, 23.469], [5.899, 3.405, 21.703], [1.384, 8.892, 17.59], [7.652, 8.34, 23.523], [7.864, 4.735, 19.772], [8.532, 9.547, 17.51], [2.436, 5.195, 12.818], [10.928, 7.423, 19.708], [4.859, 8.712, 14.828], [5.003, 5.163, 12.279], [5.226, 6.715, 14.689], [7.129, 1.27, 15.624], [4.925, 0.006, 14.329], [3.786, 3.507, 14.432], [6.152, 3.881, 15.316], [8.367, 5.322, 13.659], [3.484, 8.683, 16.054], [3.862, 1.709, 16.386], [6.048, 6.82, 12.21], [3.274, 6.957, 18.782], [1.534, 0.563, 15.845], [9.322, 7.319, 13.838], [5.477, 2.266, 12.942], [1.973, 6.529, 14.043], [5.787, 9.553, 19.403], [7.972, 3.101, 12.6], [7.47, 10.218, 14.454], [3.555, 3.885, 12.614], [9.285, 9.299, 13.254], [1.561, 9.189, 15.744], [2.504, 5.716, 15.766], [6.472, 8.927, 15.721]]}, "run_times": ["melt and quench of 2 cells with the learned potential PET-MAD, 64 runs (168 atoms): 2,368 to 6,025 s each on 4 vCPUs (AMD EPYC, Intel Xeon).", "r²SCAN relaxation, 128 runs (168 atoms): 86 to 1,017 s each on 16 vCPUs (AMD EPYC, Intel Xeon).", "HSE06 single point, 4 runs (168 atoms): 381 to 480 s each on 16 vCPUs (AMD EPYC)."]}